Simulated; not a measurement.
{"formula": "La7Mg", "space_group": "Fm-3m", "property": "relaxed structure and formation energy", "method": {"name": "r²SCAN", "program": "dft", "known_error": "On alloys and other crystals with few anions or none in our tests, it missed measured formation enthalpies by 0.05 eV per atom and volumes by 1.5% on average. Its competing phases and elements may have used any of our builds. Put on one zero, their energies agreed within 0.13 meV per atom in nine of ten, but about one magnetic run in fifty ended in another state."}, "notes": ["A learned potential took the relaxation's first steps, and DFT finished it. No distortion of lower symmetry was looked for, except any that an order of spins or orbitals brings, so the crystal may be unstable against one.", "The hull is built from a list of measured and predicted phases of these elements, in the same method. Most of those were relaxed by a learned potential and then loosely by DFT, which in a few left the potential's cell as it was.", "The states at the Fermi level are averaged over about 0.1 eV.", "A label such as La1 counts that element's sites, in the structure's order.", "The formation energy is relative to double hcp La and hcp Mg.", "Our list of phases has no other structure of this formula, so none was compared."], "structure": {"cell": {"a": 10.384}, "sites": [["La", "4a", 0, 0, 0], ["La", "24d", 0, 0.25, 0.25], ["Mg", "4b", 0.5, 0.5, 0.5]], "relaxed_in": "r²SCAN", "before_relaxation": {"source": "a calculated one from the Alexandria database", "space_group": "Fm-3m", "cell": {"a": 10.365}, "sites": [["La", "4a", 0, 0, 0], ["La", "24d", 0, 0.25, 0.25], ["Mg", "4b", 0.5, 0.5, 0.5]]}}, "values": {"formation_energy_eV_per_atom": -0.025, "energy_above_hull_meV_per_atom": 16, "cohesive_energy_eV_per_atom": 3.68, "band_gap_eV": 0.0, "states_at_fermi_level_per_eV_per_atom": 1.0, "unenhanced_sommerfeld_coefficient_mJ_per_K2_per_mol_of_atoms": 2.37, "density_g_per_cm3": 5.91, "volume_Å3_per_atom": 34.99, "magnetic_order": "none", "dimensions_of_bonding": 3, "is_polar": false, "nearest_neighbours_Å": {"La–La": 3.67, "La–Mg": 3.67}, "neighbours": {"La1": "12 La at 3.67 Å [cuboctahedron]", "La2": "10 La at 3.67 Å and 2 Mg at 3.67 Å [cuboctahedron]", "Mg": "12 La at 3.67 Å [cuboctahedron]"}, "energy_above_that_mixture_meV_per_atom": 16}, "notes_on_the_results": {"notes": ["The relaxed crystal is itself among the listed phases, one from Alexandria.", "No lower state came from starting with parallel or opposed spins."]}, "run_times": {"relaxation_and_ground_state": ["The learned potential PET-MAD, first guess at the structure, which DFT may not use (8 atoms): 10 s on 4 vCPUs (AMD EPYC).", "r²SCAN single point, 15 runs (8 atoms): from 6 s (5×5×5 k-mesh, light settings) to 17 s (5×5×5 k-mesh, spin-polarised, light settings) on 4 vCPUs (AMD EPYC), summing to 3.0 min.", "r²SCAN single point, 2 runs (16 atoms, 64 k-points, spin-polarised, light settings): 24 to 28 s each on 16 vCPUs (AMD EPYC).", "r²SCAN relaxation (8 atoms, 5×5×5 k-mesh, 4 steps): 12 s on 4 vCPUs (AMD EPYC).", "r²SCAN single point with band energies (8 atoms, 6×6×6 k-mesh, bands at 47 k-points): 19 s on 4 vCPUs (AMD EPYC).", "Together these used 29 vCPU-minutes."]}}